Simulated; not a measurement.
{"formula": "NaTl2PaSe4", "space_group": "P2/m", "property": "refractive index and optical absorption", "method": {"name": "r²SCAN+rVV10 by independent particles, moved to HSE06's gap, without excitons, local fields, phonons or spin–orbit coupling", "program": "dft", "known_error": "In our tests on 54 crystals with direct gaps over 1.2 eV, it missed the refractive index measured below the gap by 3% on average, while Abbe numbers were about a quarter too high, and absorption near the edge was often only half the measured."}, "notes": ["If p, d or f levels of Tl and Pa form a band edge, spin–orbit coupling mixes them, which can brighten a weak or forbidden transition, though not one that parity forbids. r²SCAN+rVV10 misplaces the f levels of Pa, so the transitions from or to them are unreliable.", "The onsets share the error of HSE06's gap. In our three tests on gaps that end in an empty f level, HSE06 without spin–orbit coupling lay 0 to 1.1 eV above the measured optical gap.", "Coordinates of k are in the reciprocal axes of the conventional cell.", "The remaining notes are on the crystal's structure and ground state.", "Few compounds of Pa have been made, so a missing competing phase is likelier than usual.", "Without spin–orbit coupling, a narrow gap in r²SCAN+rVV10 of a compound of Sb, Te, Hg or Tl can be too wide as well as too narrow.", "With spin–orbit coupling a gap in r²SCAN+rVV10 is usually too narrow, so it needn't be nearer the real one than the gap without."], "caution": "Some of these results are doubtful; see the notes after them.", "structure": {"cell": {"a": 7.142, "b": 4.233, "c": 7.959, "beta": 107.1}, "sites": [["Na", "1a", 0, 0, 0], ["Tl", "1f", 0, 0.5, 0.5], ["Tl", "1g", 0.5, 0, 0.5], ["Pa", "1e", 0.5, 0.5, 0], ["Se", "2m", 0.2798, 0, 0.7954], ["Se", "2n", 0.2644, 0.5, 0.2086]], "relaxed_in": "r²SCAN+rVV10", "starting_structure": "a calculated one from the Alexandria database"}, "values": {"refractive_index_at_long_wavelengths": 2.69, "electronic_permittivity": 7.26, "refractive_index_at_589_nm": 3.01, "refractive_index_at_589_nm_by_polarisation": {"at 28° from a": 2.77, "along b": 2.97, "at 11° from c": 3.28}, "birefringence_at_long_wavelengths": 0.349, "birefringence_at_589_nm": 0.513, "abbe_number": null, "onset_of_direct_absorption_at_1_per_μm_eV": 2.33, "onset_above_band_gap_eV": 0.93, "onset_of_direct_absorption_at_10_per_μm_eV": 2.88, "direct_absorption_at_589_nm_per_μm": 0.14, "efficiency_of_an_ideal_solar_cell_0.5_μm_thick_by_direct_absorption_percent": 9.7}, "ground_state": {"method": "r²SCAN+rVV10", "program": "dft", "energy_above_hull_meV_per_atom": 0, "magnetic_order": "none"}, "notes_on_the_results": {"notes": ["Every transition is moved up by 0.86 eV, which makes the least direct gap 1.94 eV, as in HSE06. The band gap in HSE06 is 1.40 eV, and without phonons nothing is absorbed between the two.", "The transition across r²SCAN+rVV10's least direct gap, at the zone-boundary point k = (0, 0, 0.5), is forbidden or nearly so: its Kane energy 2|p|²/m is under 0.01 eV. The first transition at that point whose mean Kane energy is 1 eV or more lies 2.31 eV higher.", "Direct absorption that is under 1 per μm, but can still matter in a thick piece, begins at the least direct gap of 1.94 eV.", "The polarisations' onsets lie close together: their spread, from where one reaches 1 per μm to where all do, is 0.07 eV.", "Up to 9 eV, the mean ε₂, smoothed by 0.1 eV, has peaks of 8.0 at 3.8 eV and 12 at 5.5 eV.", "Light of 589 nm lies above the direct gap, so the index there is the real part of a complex one, which we haven't tested and which can change fast with the wavelength. The mean index rises by 0.2989 from 656 to 486 nm, for an Abbe number of 6.7, which doesn't count, since the crystal absorbs at or near those wavelengths.", "Sunlight (AM1.5G) offers 32.8 mA/cm² above the band gap of 1.40 eV, of which a film 500 nm thick on a mirror, with no reflection at its front, absorbs 9.8 by direct transitions. With only the radiative loss of a perfect absorber with that gap, a film's efficiency would be 9.7%. With so indirect a gap a real film also absorbs with a phonon's help, as silicon does, and could be far more efficient.", "Spin–orbit coupling, which is left out, narrows the least direct gap by 0.30 eV, and may move the onsets by as much. The absorption at 589 nm could then be much stronger. A solar cell's efficiency could be far from this one."]}, "run_times": {"this_property": ["HSE06 single point with band energies (8 atoms, 72 k-points, bands at 5 k-points): 94 s on 16 vCPUs (AMD EPYC).", "r²SCAN+rVV10 single point with independent-particle optics (8 atoms, 140 k-points, 70-point k-mesh for the optics, 110 bands, k·p interpolation between the k-points): 3.3 min on 4 vCPUs (Intel Xeon).", "r²SCAN+rVV10 single point with independent-particle optics (8 atoms, 140 k-points, 1 k-point for the optics, 26 empty bands): 67 s on 4 vCPUs (Intel Xeon).", "Together these used 43 vCPU-minutes."]}}